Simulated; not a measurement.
{"formula": "Pt3Ag5", "space_group": "R-3m", "property": "relaxed structure and formation energy", "method": {"name": "r²SCAN", "program": "our DFT code", "known_error": "On alloys and other crystals with few anions or none in our tests, it missed measured formation enthalpies by 0.05 eV per atom and volumes by 1.5% on average. Its competing phases and elements may have used any of our builds. Put on one zero, their energies agreed within 0.13 meV per atom in nine of ten, but about one magnetic run in fifty ended in another state."}, "notes": ["A learned potential took the relaxation's first steps, and DFT finished it. No distortion of lower symmetry was looked for, except any that an order of spins or orbitals brings, so the crystal may be unstable against one.", "The values with spin–orbit coupling rest on a further run, with no atom moved. All the others leave it out. In our tests on six compounds, our DFT code and VASP differed by 0.01 eV per atom on average in the coupling's effect on the formation energy.", "The hull is built from a list of measured and predicted phases of these elements, in the same method. Most of those were relaxed by a learned potential and then loosely by DFT, which in a few left the potential's cell as it was.", "In our tests the cohesive energies of 22 transition metals missed by 0.4 eV per atom on average, and a compound carries its elements' errors in proportion.", "The states at the Fermi level are averaged over about 0.1 eV.", "A label such as Ag1 counts that element's sites, in the structure's order.", "The formation energy is relative to fcc Pt and fcc Ag.", "Our list of phases has no other structure of this formula, so none was compared."], "values": {"formation_energy_eV_per_atom": -0.047, "energy_above_hull_meV_per_atom": 16, "cohesive_energy_eV_per_atom": 3.97, "band_gap_eV": 0.0, "states_at_fermi_level_per_eV_per_atom": 0.4, "unenhanced_sommerfeld_coefficient_mJ_per_K2_per_mol_of_atoms": 0.93, "density_g_per_cm3": 14.33, "volume_Å3_per_atom": 16.29, "magnetic_order": "none", "formation_energy_with_spin_orbit_eV_per_atom": -0.034, "band_gap_with_spin_orbit_eV": 0.0, "states_at_fermi_level_with_spin_orbit_per_eV_per_atom": 0.42, "dimensions_of_bonding": 3, "is_polar": false, "nearest_neighbours_Å": {"Ag–Ag": 2.83, "Pt–Ag": 2.83, "Pt–Pt": 2.83}, "neighbours": {"Pt": "4 Pt at 2.83 Å and 8 Ag (2 at 2.83 and 6 at 2.86 Å) [cuboctahedron]", "Ag1": "6 Ag at 2.83 Å and 6 Pt at 2.86 Å [cuboctahedron]", "Ag2": "6 Pt at 2.83 Å and 6 Ag at 2.86 Å [cuboctahedron]", "Ag3": "8 Ag (6 at 2.83 and 2 at 2.86 Å) and 4 Pt at 2.86 Å [cuboctahedron]"}, "lowest_mixture_of_other_formulas": [{"formula": "PtAg2", "space_group": "P-3m1", "share_of_atoms": 0.75, "formation_energy_eV_per_atom": -0.057, "structure_is_from": "Alexandria"}, {"formula": "PtAg", "space_group": "R-3m", "share_of_atoms": 0.25, "formation_energy_eV_per_atom": -0.082, "structure_is_from": "the Materials Project"}], "energy_above_that_mixture_meV_per_atom": 16}, "structure": {"cell": {"a": 5.653, "c": 14.126}, "sites": [["Pt", "9d", 0.5, 0, 0.5], ["Ag", "3a", 0, 0, 0], ["Ag", "3b", 0, 0, 0.5], ["Ag", "9e", 0.5, 0, 0]], "relaxed_in": "r²SCAN", "before_relaxation": {"source": "a calculated one from the Alexandria database", "space_group": "R-3m", "cell": {"a": 5.715, "c": 14.255}, "sites": [["Pt", "9d", 0.5, 0, 0.5], ["Ag", "3a", 0, 0, 0], ["Ag", "3b", 0, 0, 0.5], ["Ag", "9e", 0.5, 0, 0]]}}, "notes_on_the_results": {"notes": ["The relaxed crystal is itself among the listed phases, one from Alexandria.", "No lower state came from starting with parallel spins. The first, coarse run had moments, which died in the relaxation."]}, "run_times": {"relaxation_and_ground_state": ["The learned potential PET-MAD, first guess at the structure, which DFT may not use (8 atoms): 11 s on 4 vCPUs (AMD EPYC).", "Our DFT code, r²SCAN single point, 5 runs (8 atoms): from 5 s (320 k-points, light settings) to 16 s (9×9×9 k-mesh) on 4 vCPUs, summing to 62 s.", "Our DFT code, r²SCAN relaxation (8 atoms, 7×7×7 k-mesh, spin-polarised, 4 steps): 7 s on 16 vCPUs (AMD EPYC).", "Our DFT code, r²SCAN relaxation, 2 runs (8 atoms, 4 steps): 13 s (9×9×9 k-mesh) and 32 s (7×7×7 k-mesh, spin-polarised) on 4 vCPUs.", "Our DFT code, r²SCAN single point with band energies (8 atoms, 7×7×7 k-mesh, bands at 189 k-points): 19 s on 16 vCPUs (AMD EPYC).", "Our DFT code, r²SCAN single point with density of states (8 atoms, 5×5×5 k-mesh, 10×10×10 k-mesh for the density of states): 6 s on 4 vCPUs (AMD EPYC 9R45).", "Our DFT code, r²SCAN+SOC single point with density of states (8 atoms, 5×5×5 k-mesh, 10×10×10 k-mesh for the density of states): 12 s on 16 vCPUs (AMD EPYC).", "Together these used 18 vCPU-minutes."]}}